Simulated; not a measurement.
{"formula": "MoS2", "space_group": "P6_3/mmc", "property": "a dopant's or impurity's charge states, levels and formation energy", "of": {"defect": "Zn on Mo's site"}, "series": ["Guests on Mo's site in MoS2 (P6_3/mmc)", "Zn on Mo's site in different crystals"], "results": {"r²SCAN+rVV10": {"method": {"name": "r²SCAN+rVV10 supercell at one k-point, searched from several starting structures in PBEsol, corrected for its size, and set against HSE06's band edges, with the energies of the states that are stable or nearly so from a larger supercell of 114 atoms at four k-points", "program": "VASP 6.6.1 for the supercells and the alignment of the band edges, and our DFT code for the host's permittivities, gap in HSE06 and competing phases, with our own scripts for the search, the relaxations and the size correction", "known_error": "As it's run here, against 16 measured levels of s and p elements on a site (12 in Si or Ge), this method was 0.09 eV off on average, or 7% of the gap (34% at worst), where guessing mid-gap is 31% off. That passed our mark. It gave no value for 2 more. The tests of the method as it's run here weren't blind: the calculation, and our rules for which values count, were refined after results on those cases had been seen, though nothing was fitted to them. Formation energies were checked only for 8 interstitial 3d metals in Si, and were 0.43 eV (16%) from measured ones on average, and mostly too low.", "formation_energies": "They are VASP's, all lowered by 0.06 eV, which is our DFT code's difference from it on single points at a charge of −1, each with its own elements. That is because VASP's PAW files here are lighter."}, "values": {"host_band_gap_in_HSE06_eV": 1.48, "stable_charges": [0, -1, -2], "further_charges_may_be_stable": true, "transition_levels": [{"charges": "0/-1", "above_valence_band_eV": 0.36, "below_conduction_band_eV": 1.12}, {"charges": "-1/-2", "above_valence_band_eV": 0.93, "below_conduction_band_eV": 0.55}], "formation_energy_with_fermi_level_at_valence_band_top_eV": {"0": 4.27, "-1": 4.62, "-2": 5.55}, "formation_energy_with_fermi_level_in_mid_gap_eV": 3.88, "growth_for_these_energies": {"favours_the_defect": "most", "chemical_potentials_from_elements_at_0_K_eV": {"Zn": -1.95, "Mo": -2.97}, "in_equilibrium_with": ["elemental S", "solid ZnS from the Materials Project"]}, "capture_of_a_carrier": {"check_of_the_relaxation_energy": {"method": "r²SCAN+rVV10 in VASP, on its own structures, corrected for each cell's size", "in_the_first_supercell_at_one_k_point_eV": 0.03, "in_114_atoms_with_four_k_points_eV": 0.03}, "charge_before": -2, "captures": "hole", "zero_phonon_line_eV": 0.93, "relaxation_energy_eV": 0.03, "mean_phonon_energy_meV": null, "huang_rhys_factor": null, "classical_barrier_to_nonradiative_capture_eV": null, "emission_peak_if_radiative_eV": 0.9, "emission_width_at_300_K_eV": 0.09}}, "bader_charges": {"method": "Bader's partition of r²SCAN+rVV10's density in our DFT code, on VASP's structures and spins, in units of e. They are usually much smaller than formal charges.", "by_the_cell's_charge": {"0": {"guest": 0.96, "atom_that_it_replaces": 1.32, "nearest_neighbours": [{"element": "S", "count": 6, "mean_charge": -0.68, "in_the_perfect_crystal": -0.66}]}, "−1": {"guest": 0.97, "atom_that_it_replaces": 1.32, "nearest_neighbours": [{"element": "S", "count": 6, "mean_charge": -0.72, "in_the_perfect_crystal": -0.66}]}, "−2": {"guest": 0.97, "atom_that_it_replaces": 1.32, "nearest_neighbours": [{"element": "S", "count": 6, "mean_charge": -0.75, "in_the_perfect_crystal": -0.66}]}, "−3": {"guest": 0.98, "atom_that_it_replaces": 1.32, "nearest_neighbours": [{"element": "S", "count": 6, "mean_charge": -0.78, "in_the_perfect_crystal": -0.66}]}}}, "second_code": {"method": "Our DFT code repeated the stable states in r²SCAN+rVV10 as single points on VASP's structures and spins, with its own PAW files and its own energies of the elements. It then searched each for a lower electronic state, with the spin free and the atoms held. The structures, the band edges, any change in a larger supercell and any hydrogen-like estimate are taken from the first calculation, so those aren't checked.", "levels_above_valence_band": {"(0/−1)": {"VASP_eV": 0.36, "dft_eV": 0.33, "difference_as_percent_of_the_gap": -1.8}, "(−1/−2)": {"VASP_eV": 0.93, "dft_eV": 0.92, "difference_as_percent_of_the_gap": -0.3}}, "formation_energy_from_the_elements_in_mid_gap": {"VASP_eV": 4.97, "dft_eV": 4.91, "difference_as_percent": -1.2}, "search_by_charge": {"0": "It found no state more than 0.05 eV lower.", "−1": "It found no state more than 0.05 eV lower.", "−2": "It found no state more than 0.05 eV lower.", "−3": "It found no state more than 0.05 eV lower."}}}, "HSE06": {"method": {"name": "HSE06 supercell at one k-point, with the atoms relaxed from where r²SCAN+rVV10 left them after a search in PBEsol, and corrected for its size, with r²SCAN+rVV10's changes of energy in a larger supercell of 114 atoms at four k-points", "program": "Our DFT code, after the semilocal runs in VASP 6.6.1, with our own scripts for the search, the relaxations and the size correction", "known_error": "As it's run here, against 18 measured levels of s and p elements on a site (13 in Si or Ge), this method was 0.08 eV off on average, or 9% of the gap (36% at worst), and mostly too high, where guessing mid-gap is 32% off. That passed our mark. The tests of the method as it's run here weren't blind: the calculation, and our rules for which values count, were refined after results on those cases had been seen, though nothing was fitted to them."}, "values": {"host_band_gap_eV": 1.35, "stable_charges": [0, -1, -2], "further_charges_may_be_stable": true, "transition_levels": [{"charges": "0/-1", "above_valence_band_eV": 0.16, "below_conduction_band_eV": 1.19}, {"charges": "-1/-2", "above_valence_band_eV": 0.78, "below_conduction_band_eV": 0.57}], "capture_of_a_carrier": {"charge_before": -2, "captures": "hole", "zero_phonon_line_eV": 0.78, "relaxation_energy_eV": 0.01, "mean_phonon_energy_meV": null, "huang_rhys_factor": null, "classical_barrier_to_nonradiative_capture_eV": null, "emission_peak_if_radiative_eV": 0.77, "emission_width_at_300_K_eV": 0.06}}}, "DD-RSH-CAM": {"method": {"name": "DD-RSH-CAM supercell at one k-point, with the atoms relaxed from where r²SCAN+rVV10 left them after a search in PBEsol, and corrected for its size, with r²SCAN+rVV10's changes of energy in a larger supercell of 114 atoms at four k-points", "program": "Our DFT code, after the semilocal runs in VASP 6.6.1, with our own scripts for the search, the relaxations and the size correction", "known_error": "As it's run here, against 16 measured levels of s and p elements on a site (13 in Si or Ge), this method was 0.10 eV off on average, or 10% of the gap (42% at worst), and mostly too high, where guessing mid-gap is 31% off. That passed our mark. It gave no value for 2 more. The tests of the method as it's run here weren't blind: the calculation, and our rules for which values count, were refined after results on those cases had been seen, though nothing was fitted to them."}, "values": {"host_band_gap_eV": 1.38, "stable_charges": [0, -1, -2], "further_charges_may_be_stable": true, "transition_levels": [{"charges": "0/-1", "above_valence_band_eV": 0.18, "below_conduction_band_eV": 1.2}, {"charges": "-1/-2", "above_valence_band_eV": 0.79, "below_conduction_band_eV": 0.59}], "capture_of_a_carrier": {"charge_before": -2, "captures": "hole", "zero_phonon_line_eV": 0.79, "relaxation_energy_eV": 0.01, "mean_phonon_energy_meV": null, "huang_rhys_factor": null, "classical_barrier_to_nonradiative_capture_eV": null, "emission_peak_if_radiative_eV": 0.77, "emission_width_at_300_K_eV": 0.06}}}}, "agreement": "The functionals r²SCAN+rVV10, HSE06 and DD-RSH-CAM agree that this defect can turn negative (an acceptor level), and that it is stable at a charge of 0, −1 and −2. A level counts here however deep it is, and needn't dope the crystal. Further charges may be stable in each. Of the levels that can be compared, (0/−1) differs most: r²SCAN+rVV10, HSE06 and DD-RSH-CAM put it 24%, 12% and 13% of the way up their gaps, and differ by 12% of the gap. These results aren't independent: the hybrids start from r²SCAN+rVV10's structures and spins, or from each other's, and try no other charge, and r²SCAN+rVV10 takes HSE06's band edges. At a charge of −2 their spins differ, with a net moment of 2 μB in r²SCAN+rVV10, 0 μB in HSE06 and 0 μB in DD-RSH-CAM.", "formation_energy_from_the_elements_in_mid_gap": {"about": "The guest comes from its element at 0 K, and any atom that it replaces returns to its own, so no compound limits their chemical potentials. The Fermi level is in the middle of HSE06's gap, and each method has its own lowest charge there. The elements have r²SCAN's structures and magnetic orders in each method, but for weak moments and moves worth under 0.05 eV, and any change that r²SCAN found in a larger supercell is added in each. Unless it's noted otherwise, the r²SCAN and rev-vdW-DF2 values are VASP's, shifted by our DFT code's difference from it on single points in r²SCAN. The HSE06 value comes from the same code and supercells as its levels, with no dispersion forces. The rev-vdW-DF2 value comes from single points in VASP on r²SCAN's structures and spins, at each charge within 0.5 eV of the lowest in r²SCAN. HSE06's and rev-vdW-DF2's formation energies haven't been checked against measurements. HSE06's value rests on elemental Mo, and a hybrid is poorly suited to a metal with partly filled d bands.", "r²SCAN+rVV10": {"program": "VASP, shifted towards our DFT code", "charge": -1, "energy_eV": 4.91}, "HSE06": {"program": "our DFT code", "charge": -1, "energy_eV": 5.1, "by_charge_with_fermi_level_at_valence_band_top_eV": {"0": 5.62, "−1": 5.77, "−2": 6.55}}, "rev-vdW-DF2": {"program": "VASP, shifted towards our DFT code", "charge": -1, "energy_eV": 4.82}, "agreement": {"on_the_sign": "they agree", "spread_eV": 0.28, "spread_as_percent_of_the_mean_size": 6}}, "explaining_quantities": {"about": "These are for the first supercell, and the charges that came out stable, except those whose energy is only an estimate. Each functional relaxes from the last one's structure, and stops once it's predicted to gain under 8 meV more (16 in r²SCAN, after its first step), so distances may be a few hundredths of an Å off its own minimum, or still the last one's. One k-point can split bonds that should be equal, by as much as 6% for a soft centre in a narrow gap, and so a splitting of that size doesn't show a real distortion. A guest's move off its site may be false too. Orbitals are Kohn–Sham ones at the supercell's one k-point, which misses the band edges, and count from that functional's own valence-band top with no correction for the cell's charge, so they aren't transition levels. The nearest atoms needn't all be bonded.", "host_band_edges_on_r²SCAN+rVV10's_structure_with_the_mean_potentials_aligned": {"r²SCAN+rVV10": {"valence_band_top_eV": 0.0, "conduction_band_bottom_eV": 1.02}, "HSE06": {"valence_band_top_eV": -0.29, "conduction_band_bottom_eV": 1.19}}, "host_static_permittivity_in_r²SCAN_principal_values": [5.8, 14.8, 14.8], "r²SCAN+rVV10": {"moments_and_shares": "within VASP's atomic spheres", "nearest_atoms_of_the_replaced_atom_Å": {"S": [2.4, 2.4, 2.4, 2.4, 2.4, 2.41]}, "by_charge": {"0": {"no_atom_moved_in_this_functional": true, "nearest_atoms_Å": {"S": [2.46, 2.48, 2.49, 2.49, 2.5, 2.51]}, "guest_off_its_site_Å": 0.06, "largest_move_of_a_host_atom_Å": 0.13, "the_cell's_moment_μB": 2, "moment_on_the_guest_μB": 0.02, "highest_filled_orbital": {"eV": -0.3, "percent_on_the_guest": 2}, "lowest_empty_orbital": {"eV": 0.01, "percent_on_the_guest": 3}}, "-1": {"no_atom_moved_in_this_functional": true, "nearest_atoms_Å": {"S": [2.48, 2.48, 2.49, 2.49, 2.49, 2.5]}, "guest_off_its_site_Å": 0.08, "largest_move_of_a_host_atom_Å": 0.14, "the_cell's_moment_μB": 1, "moment_on_the_guest_μB": 0.01, "highest_filled_orbital": {"eV": 0.1, "percent_on_the_guest": 2}, "lowest_empty_orbital": {"eV": 0.44, "percent_on_the_guest": 3}}, "-2": {"no_atom_moved_in_this_functional": true, "nearest_atoms_Å": {"S": [2.46, 2.46, 2.47, 2.47, 2.48, 2.48]}, "guest_off_its_site_Å": 0.08, "largest_move_of_a_host_atom_Å": 0.11, "the_cell's_moment_μB": 2, "moment_on_the_guest_μB": 0.02, "highest_filled_orbital": {"eV": 0.58, "percent_on_the_guest": 3}, "lowest_empty_orbital": {"eV": 0.9, "percent_on_the_guest": 2}}, "-3": {"is_settled": false, "no_atom_moved_in_this_functional": true, "nearest_atoms_Å": {"S": [2.45, 2.46, 2.46, 2.47, 2.47, 2.48]}, "guest_off_its_site_Å": 0.04, "largest_move_of_a_host_atom_Å": 0.09, "the_cell's_moment_μB": 1, "moment_on_the_guest_μB": 0.01, "highest_filled_orbital": {"eV": 0.91, "percent_on_the_guest": 2}, "lowest_empty_orbital": {"eV": 1.13, "percent_on_the_guest": 1}}}}, "HSE06": {"moments_and_shares": "Hirshfeld's and Voronoi's, in our DFT code", "nearest_atoms_of_the_replaced_atom_Å": {"S": [2.39, 2.39, 2.39, 2.39, 2.39, 2.39]}, "by_charge": {"0": {"nearest_atoms_Å": {"S": [2.46, 2.48, 2.48, 2.48, 2.49, 2.5]}, "guest_off_its_site_Å": 0.06, "largest_move_of_a_host_atom_Å": 0.14, "the_cell's_moment_μB": 2, "moment_on_the_guest_μB": 0.05, "highest_filled_orbital": {"eV": -0.42, "percent_on_the_guest": 1}, "lowest_empty_orbital": {"eV": 0.35, "percent_on_the_guest": 4}}, "-1": {"nearest_atoms_Å": {"S": [2.47, 2.47, 2.48, 2.48, 2.48, 2.49]}, "guest_off_its_site_Å": 0.07, "largest_move_of_a_host_atom_Å": 0.13, "the_cell's_moment_μB": 1, "moment_on_the_guest_μB": 0.03, "highest_filled_orbital": {"eV": 0.01, "percent_on_the_guest": 3}, "lowest_empty_orbital": {"eV": 0.95, "percent_on_the_guest": 3}}, "-2": {"nearest_atoms_Å": {"S": [2.45, 2.46, 2.47, 2.47, 2.48, 2.48]}, "guest_off_its_site_Å": 0.06, "largest_move_of_a_host_atom_Å": 0.12, "the_cell's_moment_μB": 0, "highest_filled_orbital": {"eV": 0.56, "percent_on_the_guest": 3}, "lowest_empty_orbital": {"eV": 1.46, "percent_on_the_guest": 3}}, "-3": {"is_settled": false, "nearest_atoms_Å": {"S": [2.44, 2.45, 2.45, 2.46, 2.47, 2.47]}, "guest_off_its_site_Å": 0.04, "largest_move_of_a_host_atom_Å": 0.09, "the_cell's_moment_μB": 1, "moment_on_the_guest_μB": 0.03, "highest_filled_orbital": {"eV": 1.06, "percent_on_the_guest": 3}, "lowest_empty_orbital": {"eV": 1.44, "percent_on_the_guest": 0}}}}, "DD-RSH-CAM": {"moments_and_shares": "Hirshfeld's and Voronoi's, in our DFT code", "nearest_atoms_of_the_replaced_atom_Å": {"S": [2.39, 2.39, 2.39, 2.39, 2.39, 2.39]}, "by_charge": {"0": {"nearest_atoms_Å": {"S": [2.46, 2.48, 2.49, 2.49, 2.5, 2.5]}, "guest_off_its_site_Å": 0.06, "largest_move_of_a_host_atom_Å": 0.14, "the_cell's_moment_μB": 2, "moment_on_the_guest_μB": 0.04, "highest_filled_orbital": {"eV": -0.41, "percent_on_the_guest": 1}, "lowest_empty_orbital": {"eV": 0.38, "percent_on_the_guest": 3}}, "-1": {"nearest_atoms_Å": {"S": [2.47, 2.47, 2.48, 2.49, 2.49, 2.49]}, "guest_off_its_site_Å": 0.07, "largest_move_of_a_host_atom_Å": 0.14, "the_cell's_moment_μB": 1, "moment_on_the_guest_μB": 0.02, "highest_filled_orbital": {"eV": 0.01, "percent_on_the_guest": 3}, "lowest_empty_orbital": {"eV": 0.95, "percent_on_the_guest": 3}}, "-2": {"nearest_atoms_Å": {"S": [2.46, 2.47, 2.47, 2.47, 2.48, 2.48]}, "guest_off_its_site_Å": 0.06, "largest_move_of_a_host_atom_Å": 0.12, "the_cell's_moment_μB": 0, "highest_filled_orbital": {"eV": 0.54, "percent_on_the_guest": 2}, "lowest_empty_orbital": {"eV": 1.45, "percent_on_the_guest": 3}}, "-3": {"is_settled": false, "nearest_atoms_Å": {"S": [2.44, 2.46, 2.46, 2.47, 2.47, 2.48]}, "guest_off_its_site_Å": 0.04, "largest_move_of_a_host_atom_Å": 0.1, "the_cell's_moment_μB": 1, "moment_on_the_guest_μB": 0.02, "highest_filled_orbital": {"eV": 1.01, "percent_on_the_guest": 3}, "lowest_empty_orbital": {"eV": 1.46, "percent_on_the_guest": 0}}}}}, "structure": {"host": {"relaxed_in": "r²SCAN+rVV10", "relaxed_by": "our DFT code", "cell": {"a": 3.173, "c": 12.436}, "sites": [["Mo", "2c", "1/3", "2/3", 0.25], ["S", "4f", "1/3", "2/3", 0.6249]], "starting_structure": "a measured one from the Crystallography Open Database"}, "defect_in_r²SCAN+rVV10": {"supercell_vectors_Å": [[9.52, 0.0, 0.0], [4.76, 8.244, 0.0], [0.0, 0.0, 12.436]], "the_16_nearest_atoms_from_the_guest_by_charge_Å": {"0": [["S", 1.62, -1.02, 1.55], ["S", -0.06, 1.91, -1.59], ["S", -1.68, -0.97, 1.56], ["S", -0.06, 1.93, 1.57], ["S", -1.66, -0.98, -1.59], ["S", 1.63, -1.02, -1.61], ["Mo", 3.15, -0.06, -0.03], ["Mo", 1.53, 2.76, -0.02], ["Mo", -1.63, 2.78, -0.02], ["Mo", 1.59, -2.82, -0.03], ["Mo", -3.24, -0.04, -0.01], ["Mo", -1.65, -2.8, -0.04], ["S", 3.12, 1.79, 1.52], ["S", 3.12, 1.8, -1.57], ["S", -0.04, -3.68, 1.52], ["S", -3.2, 1.8, 1.53]], "-1": [["S", -0.08, 1.92, 1.56], ["S", 1.62, -1.04, 1.56], ["S", -1.68, -0.99, 1.54], ["S", -0.08, 1.92, -1.59], ["S", -1.67, -0.98, -1.57], ["S", 1.62, -1.04, -1.59], ["Mo", 1.51, 2.76, -0.02], ["Mo", 3.15, -0.09, -0.02], ["Mo", -1.67, 2.79, -0.01], ["Mo", -3.27, -0.05, -0.01], ["Mo", 1.59, -2.86, -0.02], ["Mo", -1.67, -2.83, -0.02], ["S", 3.09, 1.77, 1.52], ["S", 3.09, 1.77, -1.55], ["S", -3.22, 1.79, 1.53], ["S", -3.22, 1.79, -1.56]], "-2": [["S", -0.06, 1.9, 1.56], ["S", 1.61, -1.02, 1.56], ["S", -0.06, 1.89, -1.59], ["S", -1.67, -0.98, 1.54], ["S", 1.61, -1.02, -1.58], ["S", -1.66, -0.98, -1.56], ["Mo", 1.52, 2.78, -0.02], ["Mo", 3.18, -0.1, -0.01], ["Mo", -1.67, 2.78, -0.01], ["Mo", 1.58, -2.86, -0.01], ["Mo", -3.28, -0.06, -0.01], ["Mo", -1.67, -2.84, -0.01], ["S", 3.08, 1.77, 1.52], ["S", 3.08, 1.77, -1.54], ["S", -3.22, 1.79, 1.52], ["S", -3.22, 1.79, -1.55]], "-3, not settled": [["S", -0.03, 1.89, 1.55], ["S", 1.63, -1.0, 1.55], ["S", -0.03, 1.89, -1.58], ["S", 1.63, -0.99, -1.57], ["S", -1.66, -0.98, 1.55], ["S", -1.66, -0.97, -1.57], ["Mo", 1.57, 2.78, -0.02], ["Mo", 3.2, -0.04, -0.02], ["Mo", -1.61, 2.8, -0.02], ["Mo", 1.63, -2.81, -0.01], ["Mo", -3.26, -0.04, -0.02], ["Mo", -1.66, -2.82, -0.01], ["S", 3.15, 1.81, 1.52], ["S", 3.15, 1.81, -1.55], ["S", -3.17, 1.81, 1.52], ["S", -3.18, 1.81, -1.56]]}}}, "notes": {"on all the methods": ["Charges from 0 to −4 were calculated, in a supercell of 54 atoms whose images lie 9.5 Å apart. There, at one mean-value k-point, away from Γ, VASP relaxed 42 defect structures with PBEsol, and then, with r²SCAN+rVV10, the best at each charge that the defect held. A relaxation stops, often at its first step in the second functional, once it is predicted to gain under 4 meV more in the first or 8 meV in the second (16 after its first step), and that gain is counted. One that runs out of steps may have up to 50 meV left. The size correction (after Kumagai and Oba) uses a static permittivity of 5.8 to 14.8 by axis. That correction takes the crystal as uniform, and served for the search's comparisons of sites, structures and spins in PBEsol and r²SCAN+rVV10, and for relaxation energies. For the formation energies and levels it was then replaced, in each functional and supercell, by a like correction for a Gaussian charge in a stack of dielectric slabs, one for each layer, with 0.7 Å of vacuum between them and the same overall permittivities. That includes a dipole across the nearest gap between layers, whose size was matched to the far atoms' potentials. None of the tests against measurements used the slabs. Of the structures in PBEsol, 20 began from random distortions, at charges of 0, −1, −2, −3 and −4. Where PBEsol left other forms near the best there, the lowest few were relaxed in r²SCAN+rVV10 too. That stage found no clearly lower state that is counted.", "Only the nearest neighbours are listed, so longer bonds may be left out.", "Every value leaves out spin–orbit coupling, which in r²SCAN+rVV10 hardly changes the host's gap.", "The host was relaxed with its symmetry kept. On a coarser k-mesh that both codes took, VASP's gap with the supercell's PAW files differs from our DFT code's in HSE06 by +0.013 eV (+0.9%), and in DD-RSH-CAM by +0.011 eV (+0.7%).", "DD-RSH-CAM's share of exact exchange comes from the electronic permittivity in r²SCAN, and wasn't made self-consistent. Fitted to the screening in the random-phase approximation on r²SCAN's bands, its inverse range is 1.39 Å⁻¹.", "The search can still miss a lower structure. In 91 settled defects of a random sample, twelve further random starting structures at each charge that they held lowered the least energy at some Fermi level by over 0.1 eV in 11, in r²SCAN's first supercell. The median of those falls was 0.4 eV (17% of the gap), and the largest 1.9 eV. Counting unstable charges too, 27 of 424 states fell by over 0.1 eV. This record's values include no such further random structures.", "To scale any error here, 0.1 eV is 6.8% of this crystal's gap in HSE06. The tests and other runs of ours that the methods' notes cite mostly used earlier builds of the programs."], "on r²SCAN+rVV10": ["Aligned by the mean electrostatic potential, HSE06's valence-band top lies 0.29 eV below r²SCAN+rVV10's, and its conduction-band bottom 0.17 eV above r²SCAN+rVV10's, whose gap is 1.02 eV with the supercell's settings. Unless it is said below, a deep level stays put while those edges move, so its depth changes by that edge's shift.", "With r²SCAN+rVV10, VASP also relaxed the states that are stable or nearly so in a larger supercell, of 114 atoms whose images lie 13.8 Å apart, and corrected them likewise. That changed their energies by −0.04 eV at 0, −0.10 eV at −1, −0.07 eV at −2 and −0.15 eV at −3. In that cell they and the perfect crystal were last relaxed with four k-points in place of one, which by itself changed their energies by up to 0.01 eV. The results include those changes, while the structures and the relaxation that follows a capture are the first cell's. Any other charge takes the change of the nearest one that was repeated. Counting from the valence-band top, the first cell alone gave (0/−1) at 0.43 eV; (−1/−2) at 0.90 eV; (−2/−3) at 1.42 eV. Not all of that is settled. A still larger cell might move the formation energy by up to as much again, either way.", "At a charge of −2, with two unpaired electrons and 72% of the atoms' spin on four Mo, it has 6 S at 2.47 Å, where Mo had 6 S at 2.40 Å. At a charge of −1, with one unpaired electron and 72% of the atoms' spin on four Mo, it has 6 S at 2.49 Å, where Mo had 6 S at 2.40 Å. At a charge of −3, with one unpaired electron and 71% of the atoms' spin on four Mo, it has 6 S at 2.45 to 2.48 Å, where Mo had 6 S at 2.40 Å. At a charge of 0, with two unpaired electrons and 76% of the atoms' spin on five Mo, it has 6 S at 2.46 to 2.51 Å, where Mo had 6 S at 2.40 Å.", "At a charge of −2 the defect can capture a hole from the valence-band top, which frees 0.93 eV. The atoms then move, by 0.7 amu^½ Å in mass-weighted distance, and give 0.03 eV to phonons, so the emission peaks at 0.90 eV. They relax too little within the cell for the phonons' energy to be told from noise, but by a classical estimate the band is 0.09 eV wide at half its height at 300 K. As it came, that energy is 35 meV, for a Huang–Rhys factor of 0.7, which is only for information. The two states' parabolas cross 7.8 eV up, which is the classical barrier to capture without light. Any error in HSE06's gap passes into these energies. With so little relaxation the barrier can't be told from noise either. In our tests of an earlier version of this method in GaN, emission peaks were 0.15 to 0.9 eV too low, or 4 to 26% of its gap.", "Each layer's mean position in its plane was held, since in a supercell one defect can make whole layers slide, as it couldn't in a large crystal. The spin isn't settled, since in the first supercell, with no unpaired electrons the charge of 0 lies only about 0.05 eV higher than with two; and with three unpaired electrons the charge of −1 lies only about 0.01 eV higher than with one; and with no unpaired electrons the charge of −2 lies only about 0.02 eV higher than with two. No run was made at a positive charge, since the search stops where PBEsol shows no level of the defect's own for more holes, so such a state isn't ruled out.", "At a charge of −3 the last electron lies on the host, is repelled by the defect, and is bound by less than the conduction-band bottom moves from r²SCAN to HSE06, so that charge isn't counted. Whether a charge more negative than −2 is stable isn't known, since that turns on an energy that this method can't give.", "These numbers aren't settled, and are only for information. With the Fermi level at the valence-band top, the formation energy came out at 6.88 eV at a charge of −3 and 9.12 eV at −4. Counted from the valence-band top, the runs put the level (−2/−3) at 1.33 eV.", "The chemical potentials rest on energies at 0 K in r²SCAN+rVV10, by our DFT code, of the elements, the host and any competing phases, each relaxed within its symmetry and searched for lower magnetic states in small cells. Those phases were picked from lists of known and predicted crystals by earlier calculations and learned potentials' estimates, so one may have been missed. Unmeasured cells that seem to be only the host with a little of the guest weren't counted."], "on HSE06": ["Our DFT code then relaxed the perfect cell and eight of the defect's structures in HSE06, on the same lattice but without dispersion forces. The perfect cell's atoms moved by up to 0.02 Å, which gained 0.14 eV, and the defect's structures were given the same moves beforehand. The valence-band top and the gap of 1.35 eV are HSE06's by our DFT code for the crystal's own cell, whose atoms were relaxed likewise, but on a k-mesh and with its symmetry kept. That narrowed the gap by 0.13 eV.", "A charge of −3 isn't counted, since in r²SCAN the last carrier at −3 lies on the host, and is repelled by the defect.", "At each structure's end our DFT code searched for a lower electronic state, with the net spin free. The atoms were held in that search, so it can miss a state that is lower only once they have moved. At a charge of −1 the state that counts is that search's, with one unpaired electron, and lies 0.08 eV below the state with one unpaired electron from which the search began, which is part of its gain on relaxing. At a charge of −2 the state that counts is that search's, with opposed moments and no net spin, and lies 0.04 eV below the state with two unpaired electrons from which the search began, which is part of its gain on relaxing. At a charge of −4 the state that counts is that search's, with opposed moments and no net spin, and lies 0.25 eV below the state with no net spin from which the search began, which is part of its gain on relaxing.", "With r²SCAN+rVV10, VASP also relaxed the states that are stable or nearly so in a larger supercell, of 114 atoms whose images lie 13.8 Å apart, and corrected them likewise. That changed their energies by −0.04 eV at 0, −0.10 eV at −1, −0.07 eV at −2 and −0.15 eV at −3. In that cell they and the perfect crystal were last relaxed with four k-points in place of one, which by itself changed their energies by up to 0.01 eV. HSE06 wasn't run in that cell, and its energies at those charges are given the same changes. Any other charge takes the change of the nearest one that was repeated.", "As the Fermi level rises through the gap, the defect's charge seems to go from 0 to −1, then −2, then −3. (0/−1) lies 0.16 eV above the valence-band top and 1.19 eV below the conduction-band bottom. (−1/−2) lies 0.78 eV above the valence-band top and 0.57 eV below the conduction-band bottom. (−2/−3) isn't settled, and came out 1.24 eV above the valence-band top and 0.11 eV below the conduction-band bottom. No positive state was found to be stable in the gap.", "Counting from the valence-band top, the study from r²SCAN+rVV10's energies, in HSE06's gap of 1.48 eV on r²SCAN's structure, has (0/−1) at 0.36 eV; (−1/−2) at 0.93 eV; (−2/−3) at 1.33 eV. Not all of that study's levels are settled.", "At a charge of −2, it has 6 S at 2.45 to 2.48 Å, where Mo had 6 S at 2.39 Å. At a charge of −1, with one unpaired electron and 86% of the atoms' spin on six Mo, it has 6 S at 2.48 Å, where Mo had 6 S at 2.39 Å. At a charge of −3, with one unpaired electron and 64% of the atoms' spin on three Mo, it has 6 S at 2.44 to 2.47 Å, where Mo had 6 S at 2.39 Å. At a charge of 0, with two unpaired electrons and 69% of the atoms' spin on four Mo, it has 6 S at 2.46 to 2.50 Å, where Mo had 6 S at 2.39 Å.", "The defect's own relaxation in HSE06 gained 0.02 eV at 0, 0.08 eV at −1, 0.05 eV at −2, 0.01 eV at −3 and 0.26 eV at −4.", "At a charge of −2 the defect can capture a hole from the valence-band top, which frees 0.78 eV. The atoms then move, by 0.3 amu^½ Å in mass-weighted distance, and give 0.01 eV to phonons, so the emission peaks at 0.77 eV. They relax too little within the cell for the phonons' energy to be told from noise, but by a classical estimate the band is 0.06 eV wide at half its height at 300 K. As it came, that energy is 40 meV, for a Huang–Rhys factor of 0.3, which is only for information. The two states' parabolas cross 12.6 eV up, which is the classical barrier to capture without light. Any error in HSE06's gap passes into these energies. With so little relaxation the barrier can't be told from noise either. This hybrid's light, as it's calculated here, wasn't checked against measurement. This capture's relaxation rests on one k-point in the first supercell, and has no usable check on more. ", "Each layer's mean position in its plane was held, since in a supercell one defect can make whole layers slide, as it couldn't in a large crystal. No run was made at a positive charge, since the search stops where PBEsol shows no level of the defect's own for more holes, so such a state isn't ruled out. That near the conduction-band bottom, and at so high a charge, (−2/−3) may not lie in the gap at all, given the error of the correction for the cell's size."], "on DD-RSH-CAM": ["Our DFT code then relaxed the perfect cell and eight of the defect's structures in DD-RSH-CAM, on the same lattice but without dispersion forces. The perfect cell's atoms moved by up to 0.02 Å, which gained 0.14 eV, and the defect's structures were given the same moves beforehand. The valence-band top and the gap of 1.38 eV are DD-RSH-CAM's by our DFT code for the crystal's own cell, whose atoms were relaxed likewise, but on a k-mesh and with its symmetry kept. That narrowed the gap by 0.11 eV. DD-RSH-CAM's share of exact exchange falls from 100% at short range to 8% at long range, which is the inverse of the crystal's electronic permittivity, and is half way between at 0.3 Å. Where a band edge is made of d levels whose shell isn't full, DD-RSH-CAM's gap can be far too wide: by 1 to 3 eV in the monoxides from MnO to NiO (Liu et al., 2020, J. Phys.: Condens. Matter 32, 015502). In our tests it is 0.7 eV too wide in TiO₂, whose shell is empty, and in LiCoO₂, whose cobalt has no moment, it is 6.5 eV where HSE06 gives 4.2.", "A charge of −3 isn't counted, since in r²SCAN the last carrier at −3 lies on the host, and is repelled by the defect.", "At each structure's end our DFT code searched for a lower electronic state, with the net spin free. The atoms were held in that search, so it can miss a state that is lower only once they have moved. At a charge of −2 the state that counts is that search's, with opposed moments and no net spin, and lies 0.04 eV below the state with two unpaired electrons from which the search began, which is part of its gain on relaxing. At a charge of −4 the state that counts is that search's, with opposed moments and no net spin, and lies 0.20 eV below the state with no net spin from which the search began, which is part of its gain on relaxing.", "With r²SCAN+rVV10, VASP also relaxed the states that are stable or nearly so in a larger supercell, of 114 atoms whose images lie 13.8 Å apart, and corrected them likewise. That changed their energies by −0.04 eV at 0, −0.10 eV at −1, −0.07 eV at −2 and −0.15 eV at −3. In that cell they and the perfect crystal were last relaxed with four k-points in place of one, which by itself changed their energies by up to 0.01 eV. DD-RSH-CAM wasn't run in that cell, and its energies at those charges are given the same changes. Any other charge takes the change of the nearest one that was repeated.", "As the Fermi level rises through the gap, the defect's charge seems to go from 0 to −1, then −2, then −3. (0/−1) lies 0.18 eV above the valence-band top and 1.20 eV below the conduction-band bottom. (−1/−2) lies 0.79 eV above the valence-band top and 0.59 eV below the conduction-band bottom. (−2/−3) isn't settled, and came out 1.26 eV above the valence-band top and 0.12 eV below the conduction-band bottom. No positive state was found to be stable in the gap.", "Counting from the valence-band top, the study from r²SCAN+rVV10's energies, in HSE06's gap of 1.5 eV, has (0/−1) at 0.36 eV; (−1/−2) at 0.93 eV; (−2/−3) at 1.33 eV. That puts (0/−1) 1.12 eV, (−1/−2) 0.55 eV and (−2/−3) 0.14 eV below HSE06's conduction-band bottom. Not all of that study's levels are settled.", "At a charge of −2, it has 6 S at 2.47 Å, where Mo had 6 S at 2.39 Å. At a charge of −1, with one unpaired electron and 87% of the atoms' spin on six Mo, it has 6 S at 2.48 Å, where Mo had 6 S at 2.39 Å. At a charge of −3, with one unpaired electron and 63% of the atoms' spin on three Mo, it has 6 S at 2.44 to 2.48 Å, where Mo had 6 S at 2.39 Å. At a charge of 0, with two unpaired electrons and 69% of the atoms' spin on four Mo, it has 6 S at 2.46 to 2.50 Å, where Mo had 6 S at 2.39 Å.", "The defect's own relaxation in DD-RSH-CAM gained 0.02 eV at 0, 0.02 eV at −1, 0.05 eV at −2, 0.01 eV at −3 and 0.21 eV at −4.", "At a charge of −2 the defect can capture a hole from the valence-band top, which frees 0.79 eV. The atoms then move, by 0.3 amu^½ Å in mass-weighted distance, and give 0.01 eV to phonons, so the emission peaks at 0.77 eV. They relax too little within the cell for the phonons' energy to be told from noise, but by a classical estimate the band is 0.06 eV wide at half its height at 300 K. As it came, that energy is 39 meV, for a Huang–Rhys factor of 0.3, which is only for information. The two states' parabolas cross 11.5 eV up, which is the classical barrier to capture without light. Any error in DD-RSH-CAM's gap passes into these energies. With so little relaxation the barrier can't be told from noise either. This hybrid's light, as it's calculated here, wasn't checked against measurement. This capture's relaxation rests on one k-point in the first supercell, and has no usable check on more. ", "Each layer's mean position in its plane was held, since in a supercell one defect can make whole layers slide, as it couldn't in a large crystal. No run was made at a positive charge, since the search stops where PBEsol shows no level of the defect's own for more holes, so such a state isn't ruled out. That near the conduction-band bottom, and at so high a charge, (−2/−3) may not lie in the gap at all, given the error of the correction for the cell's size."]}, "run_times": ["HSE06 single point, with a search for lower states, in our DFT code (54 atoms): 177 s on 8 vCPUs (AMD EPYC).", "HSE06 relaxation, with a search for lower states, in our DFT code, 9 runs (54 atoms): 97 to 2,095 s each on 8 vCPUs (AMD EPYC, Intel Xeon).", "HSE06 band edges of the host in our DFT code (6 atoms): 6 s on 16 vCPUs (AMD EPYC).", "HSE06 relaxation of the host's own cell in our DFT code (6 atoms): 13 s on 8 vCPUs (AMD EPYC).", "HSE06 band edges of the host in our DFT code (6 atoms): 16 s on 8 vCPUs (Intel Xeon).", "DD-RSH-CAM single point, with a search for lower states, in our DFT code (54 atoms): 197 s on 8 vCPUs (AMD EPYC).", "DD-RSH-CAM relaxation, with a search for lower states, in our DFT code, 9 runs (54 atoms): 165 to 2,733 s each on 8 vCPUs (AMD EPYC, Intel Xeon).", "DD-RSH-CAM band edges of the host in our DFT code (6 atoms): 6 s on 16 vCPUs (AMD EPYC).", "DD-RSH-CAM relaxation of the host's own cell in our DFT code (6 atoms): 11 s on 8 vCPUs (AMD EPYC).", "DD-RSH-CAM band edges of the host in our DFT code (6 atoms): 17 s on 8 vCPUs (Intel Xeon).", "HSE06 single point, with a search for lower states, in our DFT code (54 atoms): 18 s on one H100.", "DD-RSH-CAM single point, with a search for lower states, in our DFT code (54 atoms): 23 s on one H100.", "HSE06 single point of a reference in our DFT code, 2 runs (1 to 2 atoms): 11 to 15 s each on 8 vCPUs (AMD EPYC).", "r²SCAN+rVV10 single point, with a search for lower states, in our DFT code, 5 runs (54 atoms): 93 to 269 s each on 8 vCPUs (AMD EPYC).", "r²SCAN+rVV10 single point of a reference in our DFT code, 2 runs (1 to 2 atoms): 4 s each on 8 vCPUs (AMD EPYC)."]}